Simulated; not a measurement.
{"series": "The residual resistivity of RhAl (CsCl type) with C between the sites", "what_changes": "their number", "about": "These values are gathered from the members' own records, and the series may have further members that aren't given here. A pair of members is compared in the methods that have both. The methods disagree on it if two put it in opposite orders, each by more than any stated margin, and it's otherwise too close to tell if one is within that margin. Signs are counted likewise. A percentage is null where the mean size is within the margin. Agreement between methods doesn't show that they're right.", "quantities": [{"quantity": "the residual resistivity, in µΩ·cm", "methods_and_checks": ["The Kubo–Greenwood formula on plane-wave DFT in VASP, with our own extrapolation from an added scattering rate η to none, in three random supercells of about 200 sites, with their atoms at rest after relaxations by a learned potential and then PBEsol. That potential alone chose the place between the sites. The cells' scatter leaves a value unsure by several per cent or more, in all the methods alike, so close members' order is unsure. We didn't calculate whether a crystal would hold so much disorder. We compared about 680 of our results with about 3 defects for each 100 sites, in PBEsol, with the dilute limit by another method and program, which they needn't match exactly. In hosts with ample carriers, about 530 defects with no spin gave a median of 0.99 times that limit, with four fifths between 0.78 and 1.22 times, and all between 0.3 and 2.5. Another 70 weak scatterers, whose limit is under 5 µΩ·cm, gave 0.8 to 2.3 times, and 34 that were run with spin 0.2 to 1.9. In semimetals and other hosts with few carriers, 46 gave 0.1 to 3.3 times. That leaves out the cases that we call unresolved and ten whose guests lay in another place, and no larger amount was compared. The functionals share these errors, so their spread is no bound on them. This method narrowly passed its lab check on crystals. r²SCAN (or PBEsol, for three with moments) was off by a factor of 1.32 on average, where our limit for passing is 1.35, against the measured residual resistivities of 21 crystals with 2 to 26% of vacancies or solutes. It gave 0.6 to 1.3 times the measured value, but 3.5 times for one nitride whose perfect crystal is unstable. It put in the right order all ten pairs that differ only in amount, and whose measured values differ by over 20%. None had interstitials or exchanged atoms, and none was of NiAl, TiN, Ru, Mo, Rh or Ir."], "members": [{"member": "2.8 for each 100 of all its sites", "note": "In r²SCAN the cells differ so much that the value is over 15% unsure. A cell changed its shape by 4%, which a film's surroundings might not allow.", "r²SCAN": 42.6, "PBEsol": 42.1, "LDA": 41.9}, {"member": "6.1 for each 100 of all its sites", "note": "In r²SCAN the cells differ so much that the value is over 15% unsure. A cell changed its shape by 6%, which a film's surroundings might not allow.", "r²SCAN": 86.4, "PBEsol": 85.3, "LDA": 84.6}, {"member": "11.8 for each 100 of all its sites", "note": "A cell changed its shape by 9%, which a film's surroundings might not allow. So it may no longer have the named structure. A relaxation stopped early, with forces of up to 0.11 eV/Å and pressures of up to 0.1 GPa.", "r²SCAN": 140.0, "PBEsol": 137.0, "LDA": 136.0}], "agreement": {"margin": 2.0, "all methods": {"on_each_member's_sign": {"agree": 3, "disagree": 0}, "on_each_pair's_order": {"agree": 3, "disagree": 0}}, "PBEsol against r²SCAN": {"on_each_member's_sign": {"agree": 3, "disagree": 0}, "on_each_pair's_order": {"agree": 3, "disagree": 0}, "mean_difference": -1.53, "mean_absolute_difference_as_percent_of_the_mean_size": 1.7, "mean_absolute_difference_in_changes_between_members_as_percent_of_their_mean_size": 2.6}, "LDA against r²SCAN": {"on_each_member's_sign": {"agree": 3, "disagree": 0}, "on_each_pair's_order": {"agree": 3, "disagree": 0}, "mean_difference": -2.17, "mean_absolute_difference_as_percent_of_the_mean_size": 2.4, "mean_absolute_difference_in_changes_between_members_as_percent_of_their_mean_size": 3.4}}}]}